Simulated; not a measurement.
{"material": "anatase TiO₂, as a (100) film at −0.5% biaxial strain", "wanted": "its permittivity, soft modes and gap, as a capacitor's dielectric", "series": ["anatase TiO₂, as a (hkl) film at −0.5% biaxial strain: the film's plane changes", "anatase TiO₂, as a (100) film under biaxial strain: the strain changes"], "method": "Plane-wave PAW DFT in VASP 6.6.1 (a patched build, r10), at 0 K and without spin, in a neutral periodic cell, Ti₈O₁₆. It has a cutoff of 600 eV, mostly the GW potentials, a correction for Pulay stress, and 8 k-points, moved a quarter of a step off Γ. The learned potential PET-MAD searched for distortions from 33 shaken starts, and PBEsol relaxed its lowest minimum. Each functional relaxed the atoms and the lattice itself, and went on downhill wherever a vibration at Γ was unstable, alone or with a strain, whose stiffness was taken from the learned potential. So only distortions with this cell's period were tried. The film is a bulk cell with no surfaces, which can stretch and shear out of its plane. Its strain is counted from the stress-free cell's lattice in the same functional, made tetragonal at its own volume, and is positive in tension. Force constants are by central differences: along all 69 directions in PBEsol, and along the soft and polar ones (15 in r²SCAN+rVV10 and 15 in the LDA) in the others, with PBEsol's between the rest. Optical permittivities and Born charges are by perturbation theory, which VASP doesn't have for meta-GGAs. So each permittivity that is labelled r²SCAN+rVV10 has that functional's structure and forces, but PBEsol's optical part and Born charges on that structure. For fields of 1 MV/cm, the atoms are relaxed at fixed strain under the field's forces on their zero-field Born charges, with the symmetry that the field leaves. Gaps are on a finer mesh through Γ. A hybrid's is for the r²SCAN+rVV10 structure, as PBEsol's gap there plus the hybrid's change from it on a coarse mesh. The dielectric-dependent hybrid is PBE0 with its share of exact exchange set to 1 over PBEsol's mean optical permittivity there.", "definitions": "Permittivities are relative and at fixed strain, for one domain with classical ions at 0 K, and have no part from moving walls, hopping defects or carriers. a, b and c are the conventional axes of the ideal anatase structure, as this cell deforms them. Where it shears them, values along a, b and c are along the three perpendicular directions that lie nearest to them. A mean is a third of the trace. A numerical range is for every force constant being 0.1 eV/Å² stiffer or softer, and a permittivity is given as over a value where a direction that carries a dipole is too flat to resolve. The permittivity between two fields is the change in electric displacement over the change in field, each applied to the relaxed cell. An axis's soft mode is the lowest transverse vibration that gives at least a tenth of the ions' permittivity along it, or else the one that gives most. Where several give about a tenth, a slight change in the forces can change which that is. Even with no strain, a film's plane can split equal vibrations, and so their share. A negative frequency is an imaginary one. A polar distortion is one that allows a polarisation which the ions on their ideal sites wouldn't, and may be only a dopant's off-centring. Shifts are from the nearest ideal sites, less the anions' mean shift. Their polarisation has no part from the electrons, and includes that of the atoms that move around a dopant or vacancy, which isn't ferroelectricity. Space groups hold within 0.012 Å, and coordinations are Hoppe's effective ones. A cell's framework is the bonds of the cations on Ti's sites, up to 1.3 times each one's mean length. The cell counts as its phase while it keeps most of the ideal framework's bonds, gains few others, and keeps roughly its shape, so it may be tilted, distorted, or rebuilt around a dopant.", "known_errors": ["Against measurements, where the first method is judged by marks that were set beforehand. In these checks alone, a cell with any polar distortion counts as having a 1/ε of 0, since none of the measured crystals is ferroelectric.", "1/ε of rutile, anatase, SnO₂ and GeO₂ at room temperature, in r²SCAN+rVV10, PBEsol and the LDA: 7 values are off by a mean 27%, 31% and 21%, or with signs −23%, −31% and −19% (mark 20%). That misses.", "1/ε of rutile, titanates and BaZrO₃ under 50 K, in r²SCAN+rVV10, PBEsol and the LDA: 6 values are off by a mean 32%, 49% and 31%, or with signs −27%, −49% and −2.7% (mark 20%). That misses.", "1/ε between undoped oxides or their axes, in r²SCAN+rVV10, PBEsol and the LDA: 20 changes are off by 23%, 24% and 26% of their mean size (mark 50%); the sign is right in 20, 20 and 20 of 20 (mark 80%). That passes. Scored again afterwards, with each polar cell's own permittivity: 20 changes are off by 24%, 26% and 26% of their mean size; the sign is right in 20, 19 and 20 of 20.", "Anatase's soft mode under strain, with no measurement on strained rutile, in r²SCAN+rVV10, PBEsol and the LDA: 3 changes are off by 113%, 121% and 62% of their mean size (mark 50%); the sign is right in 3, 3 and 3 of 3 (mark 100%). That misses.", "SrTiO₃'s permittivity between ±1 MV/cm at room temperature, from a fit that is probably extrapolated, and which of two directions in rutile a field lowers more, in r²SCAN+rVV10, PBEsol and the LDA: 1 value is off by 39%, 54% and 17%, or with signs 39%, 54% and 17% (mark 30%); the sign is right in 1, 1 and 1 of 1 (mark 100%). That misses.", "Undoped oxides' soft modes at room temperature, in r²SCAN+rVV10, PBEsol and the LDA: 11 values are off by a mean 17%, 27% and 15%, or with signs −14%, −27% and −9% (mark 15%). That misses.", "Lattice constants from rutile to RuO₂, IrO₂ and SnO₂, in r²SCAN+rVV10, PBEsol and the LDA: 6 changes are off by 10%, 17% and 16% of their mean size (mark 20%); the sign is right in 6, 6 and 6 of 6 (mark 100%). That passes.", "Undoped oxides' lattice constants at room temperature, in r²SCAN+rVV10, PBEsol and the LDA: 12 values are off by a mean 0.2%, 0.3% and 1.2%, or with signs −0.2%, −0.3% and −1.2% (mark 0.5%). That passes.", "Undoped oxides' optical permittivity, which for the first method is PBEsol's on its structure, in r²SCAN+rVV10, PBEsol and the LDA: 7 values are off by a mean 15%, 16% and 15%, or with signs 15%, 16% and 15% (mark 10%). That misses.", "Undoped oxides' gaps, mostly optical ones, in HSE06, the dielectric-dependent hybrid, r²SCAN+rVV10, PBEsol and the LDA: 18 values are off by a mean 8%, 6%, 29%, 42% and 40%, or with signs −2.6%, 3.0%, −29%, −42% and −40% (mark 10%); 11 changes are off by 38%, 20%, 38%, 48% and 43% of their mean size (mark 50%); the sign is right in 10, 11, 10, 9 and 10 of 11 (mark 80%). That passes.", "A ferroelectric cell's permittivity is that of one frozen domain. So a dopant or strain that makes it more polar can lower it here, and yet raise it at room temperature, by bringing the Curie point nearer. No such permittivity has a check against measurements.", "A finer k-mesh moved a soft mode's force constant by up to 0.1 eV/Å² in rutile, anatase and SrTiO₃, which is about 3% of a permittivity of 100, and 30% of one of 1,000. Equivalent axes can differ by as much. Four cases were repeated whole on finer meshes, which moved their gaps by under 1%.", "In the first 63 repeats in Quantum ESPRESSO, with other potentials, PBEsol's 1/ε differed by a median 3%. Soft crystals differed more: KTaO₃'s permittivity was about 330 here and 2,500 there, and BaO's 109 and 75.", "The learned potential slightly favours polar forms. Of the first 135 cells that were searched again from another seed, two ended lower, by 1 and 4 meV per formula unit. "], "static_permittivity_normal_to_the_film": {"r²SCAN+rVV10": 60.7, "PBEsol": 67.2, "LDA": 56.5}, "static_permittivity_along_a_b_c": {"r²SCAN+rVV10": [60.7, 52.8, 27.2], "PBEsol": [67.2, 57.2, 28.9], "LDA": [56.5, 49.0, 26.9]}, "mean_static_permittivity": {"r²SCAN+rVV10": 46.9, "PBEsol": 51.1, "LDA": 44.1}, "optical_permittivity_along_a_b_c": {"PBEsol on the r²SCAN+rVV10 structure": [6.82, 6.93, 6.27], "PBEsol": [6.81, 6.92, 6.27], "LDA": [6.85, 6.96, 6.27]}, "normal to the film": {"static_permittivity's_numerical_range": {"r²SCAN+rVV10": [59.9, 61.6], "PBEsol": [66.1, 68.3], "LDA": [55.8, 57.3]}, "permittivity_between_fields_of_±1_MV_per_cm": {"r²SCAN+rVV10": 60.3, "PBEsol": 66.6, "LDA": 56.1}, "polarisation_gained_in_each_field_uC_per_cm2": {"r²SCAN+rVV10": [5.25, 5.25], "PBEsol": [5.81, 5.81], "LDA": [4.88, 4.88]}, "energy_stored_in_each_field_J_per_cm3": {"r²SCAN+rVV10": [2.61, 2.61], "PBEsol": [2.89, 2.89], "LDA": [2.42, 2.42]}}, "soft_mode_along_a_b_c_per_cm": {"r²SCAN+rVV10": [230, 251, 345], "PBEsol": [215, 237, 331], "LDA": [229, 250, 352]}, "its_share_of_the_ions'_permittivity": {"r²SCAN+rVV10": [0.84, 0.78, 1.0], "PBEsol": [0.84, 0.78, 1.0], "LDA": [0.78, 0.72, 1.0]}, "the_cell's_lowest_and_highest_optical_vibration_per_cm": {"PBEsol": [65, 812]}, "gap_eV": {"r²SCAN+rVV10": 2.54, "PBEsol": 2.13, "LDA": 2.1, "HSE06": 3.68, "dielectric-dependent hybrid": 3.49}, "dielectric-dependent_hybrid's_share_of_exact_exchange": 0.15, "space_group": {"r²SCAN+rVV10": "Imma", "PBEsol": "Imma", "LDA": "Imma"}, "a_b_c_A": {"r²SCAN+rVV10": [3.791, 3.756, 9.48], "PBEsol": [3.786, 3.751, 9.505], "LDA": [3.758, 3.724, 9.414]}, "angles_deg": {"r²SCAN+rVV10": [90.0, 90.0, 90.0], "PBEsol": [90.0, 90.0, 90.0], "LDA": [90.0, 90.0, 90.0]}, "volume_per_formula_unit_A3": {"r²SCAN+rVV10": 33.74, "PBEsol": 33.74, "LDA": 32.93}, "mean_polar_shift_of_Ti_along_a_b_c_A": {"r²SCAN+rVV10": [0.0, 0.0, 0.0], "PBEsol": [0.0, 0.0, 0.0], "LDA": [0.0, 0.0, 0.0]}, "as_a_film": {"normal_along_a_b_c": [1.0, 0.0, 0.0], "mean_stress_in_the_plane_GPa": {"r²SCAN+rVV10": -1.6, "PBEsol": -1.5, "LDA": -1.7}, "energy_over_the_stress-free_cell_meV_per_formula_unit": {"r²SCAN+rVV10": 1.6, "PBEsol": 1.6, "LDA": 1.6}}, "what_explains_them_in_r²SCAN+rVV10": {"by_element": {"Ti": {"mean_bond_A": 1.942, "shortest_bond_A": 1.92, "coordination": 6.0, "largest_shift_A": 0.01, "mean_PBEsol_born_charge_along_a_b_c_e": [6.5, 6.63, 5.73]}, "O": {"largest_shift_A": 0.01, "mean_PBEsol_born_charge_along_a_b_c_e": [-3.25, -3.32, -2.86]}}, "framework's_bonds": {"ideal": 48, "lost": 0, "new": 0}, "valence_edge": {"over_the_mean_potential_at_the_oxygen_cores_eV": 122.29, "elements'_shares": {"O": 0.97}}, "conduction_edge": {"over_the_mean_potential_at_the_oxygen_cores_eV": 124.83, "elements'_shares": {"Ti": 0.98}}}, "changes": {"from": "anatase TiO₂, as a (100) film at 0% biaxial strain", "1000 over the static permittivity normal to the film": {"r²SCAN+rVV10": -0.9, "PBEsol": -1.0, "LDA": -1.1, "methods_agree_on_the_sign": "yes"}, "1000 over the mean static permittivity": {"r²SCAN+rVV10": 0.3, "PBEsol": 0.3, "LDA": 0.3, "methods_agree_on_the_sign": "too close to tell"}, "the permittivity between fields of ±1 MV/cm normal to the film": {"r²SCAN+rVV10": 2.9, "PBEsol": 3.8, "LDA": 3.1, "methods_agree_on_the_sign": "yes"}, "the gap, in eV": {"r²SCAN+rVV10": -0.01, "PBEsol": -0.01, "LDA": -0.01, "HSE06": -0.01, "dielectric-dependent hybrid": -0.01, "methods_agree_on_the_sign": "too close to tell"}}, "r²SCAN+rVV10_structure": {"cell_A": [[3.791, 3.756, 0.0], [3.791, -3.756, 0.0], [0.0, 0.0, -9.48]], "fractional_positions": {"Ti": "0.0000 0.5000 0.5009; 0.5000 0.0000 0.5009; 0.2500 0.2500 0.2491; 0.0000 0.0000 0.0009; 0.2500 0.7500 0.7491; 0.7500 0.2500 0.7491; 0.7500 0.7500 0.2491; 0.5000 0.5000 0.0009", "O": "0.0000 0.5000 0.2913; 0.0000 0.5000 0.7086; 0.0000 0.0000 0.7913; 0.5000 0.0000 0.2913; 0.2500 0.2500 0.0414; 0.2500 0.2500 0.4587; 0.5000 0.0000 0.7086; 0.0000 0.0000 0.2086; 0.2500 0.7500 0.5414; 0.2500 0.7500 0.9587; 0.5000 0.5000 0.7913; 0.7500 0.2500 0.5414; 0.7500 0.7500 0.0414; 0.7500 0.7500 0.4587; 0.7500 0.2500 0.9587; 0.5000 0.5000 0.2086"}}, "run_times": ["a search with the learned potential PET-MAD, 2 runs (24 atoms): 47 to 60 s each on 16 vCPUs (AMD EPYC).", "PBEsol relaxation in VASP, 4 runs (24 atoms): 62 to 194 s each on 16 vCPUs (AMD EPYC, Intel Xeon).", "PBEsol forces on displaced atoms in VASP, 2 runs (24 atoms): 498 to 558 s each on 16 vCPUs (AMD EPYC).", "r²SCAN+rVV10 relaxation in VASP, 2 runs (24 atoms): 640 to 663 s each on 16 vCPUs (AMD EPYC, Intel Xeon).", "PBEsol permittivity and Born charges by perturbation theory in VASP, 3 runs (24 atoms): 420 to 895 s each on 16 vCPUs (AMD EPYC, Intel Xeon).", "r²SCAN+rVV10 forces on displaced atoms in VASP, 3 runs (24 atoms): 722 to 953 s each on 16 vCPUs (AMD EPYC).", "r²SCAN+rVV10 relaxation under constant forces in VASP (24 atoms): 805 s on 16 vCPUs (AMD EPYC).", "r²SCAN+rVV10 levels on a fine mesh in VASP (24 atoms): 329 s on 16 vCPUs (Intel Xeon).", "PBEsol relaxation under constant forces in VASP (24 atoms): 142 s on 16 vCPUs (AMD EPYC).", "PBEsol levels on a fine mesh in VASP, 3 runs (24 atoms): 240 to 258 s each on 16 vCPUs (AMD EPYC).", "LDA relaxation in VASP, 2 runs (24 atoms): 190 to 200 s each on 16 vCPUs (Intel Xeon).", "LDA forces on displaced atoms in VASP, 2 runs (24 atoms): 302 to 353 s each on 16 vCPUs (AMD EPYC, Intel Xeon).", "LDA permittivity and Born charges by perturbation theory in VASP (24 atoms): 608 s on 16 vCPUs (Intel Xeon).", "LDA relaxation under constant forces in VASP (24 atoms): 101 s on 16 vCPUs (AMD EPYC).", "LDA levels on a fine mesh in VASP (24 atoms): 134 s on 16 vCPUs (Intel Xeon).", "HSE06 single point in VASP, 2 runs (24 atoms): 485 to 738 s each on 32 vCPUs (AMD EPYC).", "dielectric-dependent hybrid single point in VASP (24 atoms): 584 s on 32 vCPUs (AMD EPYC)."]}